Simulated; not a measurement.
{"formula": "Gd(SO4)Cl", "space_group": "P2_1/c", "property": "Bader charges", "method": {"name": "r²SCAN, with Bader's analysis of the density", "program": "our DFT code", "known_error": "In our tests on over 100 crystals, our DFT code's and VASP's mean charges of an element differed by 0.01 e in the median, and by about 0.3 e at most, in perchlorates, where our DFT code's match a calculation with all the electrons."}, "notes": ["A Bader charge is not an oxidation state: in a salt it's usually smaller, and in an alloy it also counts how the atoms share the space.", "Our own script averages the atoms' charges, and gives any maximum of the density on a bond between two like atoms of a non-metal or metalloid to those atoms.", "The remaining notes are on the crystal's structure and ground state.", "The gap in r²SCAN is typically 20 to 30% too narrow, by our tests.", "r²SCAN can choose the wrong magnetic order, or give one to a crystal that really has none."], "caution": "The crystal's structure or ground state is in some doubt; see the notes after the results.", "structure": {"cell": {"a": 9.469, "b": 6.579, "c": 6.811, "beta": 104.99}, "sites": [["Gd", "4e", 0.2363, 0.0967, 0.1737], ["S", "4e", 0.3571, 0.5597, 0.2089], ["Cl", "4e", 0.0302, 0.1367, 0.8058], ["O", "4e", 0.2796, 0.0721, 0.5323], ["O", "4e", 0.281, 0.7458, 0.6961], ["O", "4e", 0.3462, 0.0579, 0.889], ["O", "4e", 0.4919, 0.0896, 0.2972]], "relaxed_in": "r²SCAN", "starting_structure": "a calculated one from the Materials Project"}, "values": {"mean_charges_e": {"Gd": 2.29, "S": 4.13, "Cl": -0.73, "O": -1.43}, "mean_basin_volumes_Å3": {"Gd": 14.5, "S": 3.4, "Cl": 27.9, "O": 14.2}}, "ground_state": {"method": "r²SCAN", "program": "our DFT code", "energy_above_hull_meV_per_atom": 0, "magnetic_order": "antiferromagnetic", "kind_of_order_is_decided_in_this_method": false}, "notes_on_the_results": {"notes": ["The remaining notes are on the crystal's structure and ground state.", "The magnetic order is undecided, since the lowest states are too close to rank with confidence.", "The gap depends on the order: in r²SCAN and on the same k-points, another state, with a net moment of 3.5 μB per formula unit, has a gap that is 0.05 eV narrower."]}, "run_times": {"this_property": ["Our DFT code, r²SCAN single point with Bader charges (28 atoms, 90 k-points, spin-polarised): 75 s on 16 vCPUs (AMD EPYC)."]}}